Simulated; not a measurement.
{"formula": "Zn2TeSe", "space_group": "Cm", "property": "Seebeck coefficient against doping and temperature", "of": {"carriers": "electrons"}, "method": {"name": "Boltzmann equation at a constant relaxation time, on HSE06's bands with spin–orbit coupling, as our own script fitted them to its levels and r²SCAN's", "program": "The DFT code and BoltzTraP2 26.3.1"}, "notes": ["BoltzTraP2 interpolated the bands from 257 k-points that symmetry leaves distinct, and misses further points near the edges by about 1 meV.", "Each mass is that of one parabolic band with as many electrons and the same conductivity or Seebeck coefficient.", "The values without an axis are for grains of all orientations side by side. In so low a symmetry the axes are the conductivity's principal ones, which are found anew at each doping and temperature.", "While one sign of carrier conducts, the coefficient depends on how the relaxation time changes with energy, and not on its length. The second set of values has scattering in proportion to the density of states, which in doped crystals missed measurements by more, nearly always falling short, and sometimes had the wrong sign.", "Doping only moves the Fermi level in the static crystal's bands, which is crude at 10²¹ per cm³. Phonon drag and polarons are left out, and whether the crystal can be so doped or so heated isn't calculated.", "The remaining notes are on the crystal's structure and ground state.", "The gap in r²SCAN+rVV10 is typically 20 to 30% too narrow, by our tests.", "With spin–orbit coupling a gap in r²SCAN+rVV10 is usually too narrow, so it needn't be nearer the real one than the gap without."], "caution": "Some of these results are doubtful; see the notes after them.", "values": {"net_doping_per_cm3": [1e+18, 1e+19, 1e+20, 1e+21], "seebeck_coefficient_microvolt_per_K": {"300 K": [-237, -83, -24, null], "600 K": [-326, -148, -52, null], "900 K": [-384, -198, -85, null]}, "seebeck_coefficient_with_scattering_by_density_of_states_microvolt_per_K": {"300 K": [-188, -50, 1, null], "600 K": [-271, -99, 3, null], "900 K": [-322, -138, -5, null]}, "seebeck_coefficient_by_axis_microvolt_per_K": {"best conducting": {"300 K": [-237, -83, -23, null], "600 K": [-326, -148, -57, null], "900 K": [-384, -198, -96, null]}, "second": {"300 K": [-237, -84, -25, null], "600 K": [-327, -148, -52, null], "900 K": [-386, -200, -85, null]}, "third": {"300 K": [-237, -83, -22, null], "600 K": [-326, -147, -46, null], "900 K": [-382, -196, -72, null]}}, "conductivity_over_relaxation_time_1e18_per_ohm_m_s": {"300 K": [0.2, 1.9, 13, null], "600 K": [0.19, 1.8, 13, null], "900 K": [0.17, 1.7, 12, null]}, "conductivity_over_relaxation_time_by_axis_1e18_per_ohm_m_s": {"best conducting": {"300 K": [0.21, 1.9, 13, null], "600 K": [0.19, 1.8, 13, null], "900 K": [0.18, 1.7, 13, null]}, "second": {"300 K": [0.2, 1.9, 13, null], "600 K": [0.19, 1.8, 13, null], "900 K": [0.17, 1.7, 13, null]}, "third": {"300 K": [0.2, 1.9, 13, null], "600 K": [0.19, 1.8, 12, null], "900 K": [0.17, 1.6, 12, null]}}, "fermi_level_above_the_conduction_band_bottom_eV": {"300 K": [0.0, 0.12, 0.46, null], "600 K": [-0.06, 0.1, 0.45, null], "900 K": [-0.15, 0.06, 0.42, null]}, "conductivity_mass_in_electron_masses": {"300 K": [0.14, 0.15, 0.22, null], "600 K": [0.15, 0.16, 0.22, null], "900 K": [0.16, 0.17, 0.23, null]}, "seebeck_mass_in_electron_masses": {"300 K": [0.13, 0.14, 0.17, null], "600 K": [0.14, 0.14, 0.19, null], "900 K": [0.14, 0.15, 0.21, null]}, "highest_power_factor_over_relaxation_time_1e10_W_per_m_K2_s": {"300 K": 1.4, "600 K": 4.0, "900 K": 11}, "doping_at_that_power_factor_per_cm3": {"300 K": 4e+18, "600 K": 1e+20, "900 K": 1e+20}, "seebeck_coefficient_at_that_power_factor_microvolt_per_K": {"300 K": -136, "600 K": -51, "900 K": -82}, "with_a_coefficient_of_at_least_100_microvolt_per_K": {"highest_power_factor_over_relaxation_time_1e10_W_per_m_K2_s": {"600 K": 3.9, "900 K": 7.6}, "doping_at_that_power_factor_per_cm3": {"600 K": 1e+19, "900 K": 5e+19}, "seebeck_coefficient_at_that_power_factor_microvolt_per_K": {"600 K": -135, "900 K": -100}}, "gap_of_these_bands_eV": 1.94}, "structure": {"cell": {"a": 13.736, "b": 4.154, "c": 7.17, "beta": 100.22}, "sites": [["Zn", "2a", 0, 0, 0], ["Zn", "2a", 0.2363, 0, 0.7482], ["Zn", "2a", 0.4827, 0, 0.4668], ["Zn", "2a", 0.7463, 0, 0.2215], ["Te", "2a", 0.4301, 0, 0.8009], ["Te", "2a", 0.6761, 0, 0.54], ["Se", "2a", 0.1819, 0, 0.0543], ["Se", "2a", 0.9276, 0, 0.2906]], "relaxed_in": "r²SCAN+rVV10", "starting_structure": "a calculated one from the Alexandria database"}, "ground_state": {"method": "r²SCAN+rVV10", "program": "dft", "energy_above_hull_meV_per_atom": 18, "magnetic_order": "none"}, "notes_on_the_results": {"notes": ["The bands are r²SCAN's, corrected by a fit to HSE06's own levels at 44 k-points. Near the edges the fit misses a point that is left out of it by about 1 meV, on average.", "The bands have a gap of 1.94 eV, against a gap of 1.46 eV in r²SCAN with spin–orbit coupling.", "Within 0.3 eV of their bottom, the conduction bands have minima at Γ (one valley).", "A null Seebeck coefficient at one doping is where the Fermi level would lie over 0.5 eV beyond the gap, which wasn't calculated.", "The highest power factor is sought among the dopings of 10¹⁷ to 10²¹ per cm³ that give the coefficient the carriers' own sign, and leave the Fermi level within 0.5 eV of the gap. At 600 and 900 K it is still rising at one of those limits. At 600 and 900 K its coefficient is under 100 μV/K in size, so the carriers' own conduction of heat would leave a poor thermoelectric."], "on_the_method": {"known_error": "In our only tests with gaps over 1 eV in r²SCAN, on three oxides and TiCoSb, whose gaps reach 2.2 eV, it fell short of all 14 measured coefficients, typically by a third."}}, "run_times": {"this_property": ["r²SCAN single point, 2 runs (8 atoms): 9 s (60 k-points) and 20 s (192 k-points) on 4 vCPUs (AMD EPYC).", "r²SCAN single point with band energies, 3 runs (8 atoms, 60 k-points): from 11 s (bands at 15 k-points) to 27 s (bands at 108 k-points) on 4 vCPUs (AMD EPYC), summing to 49 s.", "r²SCAN+SOC single point with band energies, 5 runs (8 atoms, 60 k-points): from 13 s (bands at 7 k-points) to 45 s (bands at 110 k-points) on 16 vCPUs (AMD EPYC), summing to 2.5 min.", "Gaussian-process model of a hybrid's correction to the bands, 3 runs: 1 to 2 s each on 4 vCPUs (Intel Xeon), summing to 4 s.", "HSE06+SOC single point with band energies, 2 runs (8 atoms, 16 k-points, light settings): 2.2 min (bands at 16 k-points) and 5.2 min (bands at 21 k-points) on 16 vCPUs (AMD EPYC).", "BoltzTraP2, band interpolation and Boltzmann transport (8 atoms, 12 bands, 257 irreducible k-points): 18 s on 4 vCPUs (Intel Xeon).", "BoltzTraP2, band interpolation and search for valleys (8 atoms, 12 bands, 257 irreducible k-points): 14 s on 4 vCPUs (Intel Xeon).", "Together these used 2.8 vCPU-hours."]}}